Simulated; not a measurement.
{"formula": "ZrP2S7", "space_group": "Fddd", "property": "phonon spectrum", "method": {"name": "harmonic phonons by finite displacements in r²SCAN+rVV10", "program": "The DFT code for the forces and phonopy 4.13 for the interpolation, with our own scripts for the force constants and sums", "known_error": "In our tests of r²SCAN on insulators without moments, the highest optical frequency at Γ, without any longitudinal shift, was typically 1.3% from the measured one (91 crystals) and the entropy at 298 K 1.2% (62), with nine in ten within about 6 and 4%, but one soft polar mode was 30% too low."}, "notes": ["The force constants are from frozen waves at 5 distinct wavevectors, on a superlattice that is at least 17 Å across.", "The LO–TO splitting is from Born charges and ε∞ found by perturbation theory with r²SCAN.", "The optical frequencies at Γ are without the shift of the longitudinal modes.", "The sums over the modes are given whether or not the crystal survives to each temperature, and leave out anharmonicity and thermal expansion.", "An instability between the calculated wavevectors could be missed, as could a weak one to a uniform strain.", "The Debye temperature is that of a Debye spectrum with the same mean frequency, and can lie far from the usual one, which rests on the sound waves.", "The dispersion's lines are in the reciprocal axes of the conventional cell, and run from Γ up to the wave that doubles the primitive cell. A point with * is interpolated, which is least sure for the lowest branches, and can make a real mode imaginary. At ζ = 0 the longitudinal modes have their shift for that direction. Only the lowest and the highest modes are listed, and … stands for the rest.", "Wavevectors q are in the reciprocal axes of the conventional cell. After ≡ comes the shortest equivalent one.", "The remaining notes are on the crystal's structure and ground state.", "The gap in r²SCAN+rVV10 is typically 20 to 30% too narrow, by our tests."], "structure": {"origin_choice": 2, "cell": {"a": 8.622, "b": 14.912, "c": 29.794}, "sites": [["Zr", "16g", 0.125, 0.125, 0.0152], ["P", "32h", 0.1294, 0.317, 0.182], ["S", "16f", 0.125, 0.4011, 0.125], ["S", "32h", 0.0318, 0.2836, 0.4242], ["S", "32h", 0.0751, 0.0039, 0.9474], ["S", "32h", 0.0889, 0.3441, 0.732]], "relaxed_in": "r²SCAN+rVV10", "starting_structure": "a calculated one from the Materials Project"}, "values": {"has_imaginary_modes": false, "highest_frequency_cm-1": 641, "optical_frequencies_at_gamma_cm-1": [42, 44, 50, 73, 77, 79, 87, 90, 98, 99, 103, 105, 108, 110, 118, 121, 122, 122, 123, 127, 127, 129, 131, 146, 148, 149, 154, 155, 155, 156, 157, 160, 163, 165, 169, 175, 177, 177, 179, 180, 182, 186, 186, 187, 187, 193, 200, 201, 202, 203, 212, 216, 219, 222, 224, 228, 231, 232, 241, 242, 244, 253, 254, 255, 259, 260, 263, 264, 269, 272, 275, 277, 280, 284, 285, 289, 291, 291, 298, 303, 306, 310, 318, 319, 326, 396, 397, 398, 410, 412, 417, 417, 417, 479, 481, 484, 513, 548, 551, 552, 553, 563, 565, 567, 568, 570, 571, 574, 575, 607, 609, 615, 617, 617, 620, 631, 636], "highest_longitudinal_frequency_at_gamma_cm-1": 640, "frequencies_at_zone_boundary_cm-1": {"q = (0, 0, 1)": [22, 22, 31, 31, 58, 58, 72, 72, 80, 80, 83, 83, 100, 100, 107, 107, 114, 114, 120, 120, 124, 124, 129, 129, 132, 132, 147, 147, 147, 147, 156, 156, 158, 158, 162, 162, 170, 170, 174, 174, 179, 179, 182, 182, 185, 185, 185, 185, 199, 199, 200, 200, 214, 214, 215, 215, 220, 220, 224, 224, 243, 243, 248, 248, 252, 252, 252, 252, 264, 264, 267, 267, 269, 269, 282, 282, 282, 282, 292, 292, 300, 300, 308, 308, 315, 315, 323, 323, 397, 397, 409, 409, 414, 414, 417, 417, 480, 480, 513, 513, 549, 549, 553, 553, 564, 564, 569, 569, 570, 570, 574, 574, 609, 609, 611, 611, 626, 626, 630, 630], "q = (1/2, 1/2, 1/2)": [29, 45, 50, 54, 60, 62, 67, 70, 71, 76, 77, 91, 96, 99, 103, 106, 113, 117, 120, 120, 125, 125, 126, 126, 134, 136, 142, 144, 149, 150, 154, 158, 160, 161, 164, 164, 167, 168, 173, 175, 176, 178, 179, 182, 182, 186, 187, 188, 194, 200, 202, 207, 209, 211, 214, 216, 221, 223, 228, 232, 234, 235, 245, 246, 248, 249, 251, 253, 262, 265, 266, 271, 276, 279, 280, 281, 283, 284, 286, 296, 296, 302, 303, 304, 316, 318, 319, 321, 397, 398, 400, 402, 414, 416, 416, 417, 482, 483, 486, 493, 549, 551, 551, 552, 563, 566, 568, 569, 570, 571, 573, 579, 610, 610, 614, 617, 626, 626, 630, 638], "q = (0, 1, 0)": [43, 43, 59, 59, 62, 62, 68, 68, 73, 73, 84, 84, 93, 93, 100, 100, 114, 114, 118, 118, 127, 127, 129, 129, 130, 130, 140, 140, 149, 149, 158, 158, 163, 163, 163, 163, 173, 173, 174, 174, 179, 179, 184, 184, 185, 185, 185, 185, 191, 191, 207, 207, 209, 209, 217, 217, 227, 227, 235, 235, 235, 235, 239, 239, 249, 249, 259, 259, 263, 263, 273, 273, 277, 277, 278, 278, 285, 285, 291, 291, 294, 294, 303, 303, 317, 317, 321, 321, 398, 398, 400, 400, 414, 414, 418, 418, 481, 481, 489, 489, 549, 549, 553, 553, 566, 566, 568, 568, 568, 568, 574, 574, 610, 610, 620, 620, 622, 622, 641, 641], "q = (1, 0, 0) ≡ (0, 1, 1)": [45, 45, 60, 60, 61, 61, 62, 62, 80, 80, 80, 80, 89, 89, 107, 107, 117, 117, 118, 118, 126, 126, 126, 126, 133, 133, 139, 139, 150, 150, 157, 157, 162, 162, 164, 164, 167, 167, 168, 168, 181, 181, 184, 184, 184, 184, 187, 187, 199, 199, 201, 201, 214, 214, 220, 220, 224, 224, 226, 226, 235, 235, 244, 244, 252, 252, 253, 253, 266, 266, 271, 271, 277, 277, 278, 278, 284, 284, 288, 288, 301, 301, 302, 302, 317, 317, 320, 320, 398, 398, 400, 400, 416, 416, 416, 416, 483, 483, 488, 488, 550, 550, 552, 552, 567, 567, 568, 568, 569, 569, 573, 573, 613, 613, 614, 614, 627, 627, 639, 639]}, "dispersion_cm-1": {"(ζ, 0, 0)": {"ζ = 0": [0, 0, 0, 42, 45, 50, 73, 77, 79, 87, 90, 98, 99, 103, 105, 108, 110, "…", 617, 617, 620, 631, 636], "ζ = 1/2*": [38, 41, 48, 52, 56, 60, 65, 68, 72, 79, 85, 89, 93, 97, 103, "…", 616, 619, 626, 631, 639], "ζ = 1": [45, 45, 60, 60, 61, 61, 62, 62, 80, 80, 80, 80, 89, 89, 107, 107, 117, 117, 118, 118, 126, 126, 126, 126, 133, 133, 139, 139, 150, 150, "…", 573, 573, 613, 613, 614, 614, 627, 627, 639, 639]}, "(0, ζ, 0)": {"ζ = 0": [0, 0, 0, 42, 44, 50, 73, 77, 79, 87, 90, 98, 99, 103, 105, 108, 110, "…", 617, 620, 631, 636, 640], "ζ = 1/2*": [25, 30, 39, 51, 54, 56, 64, 71, 80, 85, 89, 93, 96, 97, 101, "…", 620, 620, 626, 640, 641], "ζ = 1": [43, 43, 59, 59, 62, 62, 68, 68, 73, 73, 84, 84, 93, 93, 100, 100, 114, 114, 118, 118, 127, 127, 129, 129, 130, 130, 140, 140, 149, 149, "…", 574, 574, 610, 610, 620, 620, 622, 622, 641, 641]}, "(0, 0, ζ)": {"ζ = 0": [0, 0, 0, 42, 44, 50, 73, 78, 79, 87, 90, 98, 99, 103, 105, 108, 110, "…", 617, 618, 620, 631, 636], "ζ = 1/2*": [12, 15, 30, 34, 40, 60, 75, 77, 78, 81, 85, 95, 96, 103, 107, "…", 615, 621, 625, 630, 634], "ζ = 1": [22, 22, 31, 31, 58, 58, 72, 72, 80, 80, 83, 83, 100, 100, 107, 107, 114, 114, 120, 120, 124, 124, 129, 129, 132, 132, 147, 147, 147, 147, "…", 574, 574, 609, 609, 611, 611, 626, 626, 630, 630]}}, "density_of_states": {"bin_width_cm-1": 40, "percent_of_modes": [1, 7, 8, 11, 14, 10, 11, 10, 1, 2, 4, 0, 3, 3, 7, 6, 0]}, "mean_frequency_cm-1": 278, "mean_frequency_by_element_cm-1": {"Zr": 169, "P": 409, "S": 256}, "debye_temperature_of_the_mean_frequency_K": 533, "widest_gap_cm-1": 70, "branch_groups": [{"branches": 88, "range_cm-1": [0, 326], "kinetic_energy_percent": {"S": 76, "Zr": 14, "P": 11}}, {"branches": 8, "range_cm-1": [396, 418], "kinetic_energy_percent": {"S": 89, "P": 11}}, {"branches": 4, "range_cm-1": [479, 514], "kinetic_energy_percent": {"S": 61, "P": 39}}, {"branches": 4, "range_cm-1": [548, 553], "kinetic_energy_percent": {"P": 58, "S": 42}}, {"branches": 8, "range_cm-1": [563, 579], "kinetic_energy_percent": {"P": 59, "S": 41}}, {"branches": 8, "range_cm-1": [607, 641], "kinetic_energy_percent": {"P": 62, "S": 38}}], "zero_point_energy_meV_per_atom": 51.7, "vibrational_free_energy_meV_per_atom": {"50 K": 51, "100 K": 49, "200 K": 36, "298 K": 14, "600 K": -92, "1000 K": -289}, "vibrational_entropy_J_per_K_mol_atoms": {"50 K": 2.3, "100 K": 7.4, "200 K": 17.3, "298 K": 25.1, "600 K": 40.9, "1000 K": 53.3}, "isochoric_heat_capacity_J_per_K_mol_atoms": {"50 K": 4.4, "100 K": 10.8, "200 K": 17.8, "298 K": 20.9, "600 K": 23.8, "1000 K": 24.5}, "isochoric_specific_heat_at_298_K_J_per_g_K": 0.554, "mean_on_site_force_constant_N_per_m": {"Zr": 189, "P": 380, "S": 165}, "rms_displacement_along_one_axis_at_298_K_Å": {"Zr": 0.098, "P": 0.105, "S": 0.119}, "rms_displacement_along_one_axis_at_0_K_Å": {"Zr": 0.039, "P": 0.048, "S": 0.055}, "rms_displacement_by_axis_at_298_K_Å": {"Zr": {"a": 0.107, "b": 0.099, "c": 0.088}, "P": {"a": 0.12, "b": 0.106, "c": 0.088}, "S": {"a": 0.129, "b": 0.119, "c": 0.108}}}, "ground_state": {"method": "r²SCAN+rVV10", "program": "dft", "energy_above_hull_meV_per_atom": 0, "magnetic_order": "none"}, "notes_on_the_results": {"notes": ["The zone's boundary is listed only where a wave doubles the cell. The softest mode there has 61% of its kinetic energy on S, 23% on Zr and 16% on P, and moves the atoms mostly along a."]}, "run_times": {"this_property": ["r²SCAN+rVV10 single point, 140 runs: from 26 s (40 atoms, 4×4×4 k-mesh) to 2.3 min (80 atoms, 32 k-points) on 16 vCPUs (AMD EPYC), summing to 3.6 h.", "r²SCAN DFPT permittivity and Born charges with their ground state (40 atoms, 15 k-points, further k-points of its own for the field's response): 65 s on 16 vCPUs (AMD EPYC).", "phonopy, phonon spectrum and thermal properties from given force constants (40 atoms): 20 s on 4 vCPUs (Intel Xeon).", "phonopy, phonon density of states from given force constants (40 atoms): 3 s on 4 vCPUs (Intel Xeon).", "phonopy, phonon dispersion from given force constants (40 atoms): 2 s on 4 vCPUs (Intel Xeon).", "Together these used 57 vCPU-hours."]}}